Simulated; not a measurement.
{"formula": "SrTi(PO4)2", "space_group": "C2/c", "property": "electronic permittivity and Born charges", "method": {"name": "HSE06 perturbation theory, with the ions held, on the structure from r²SCAN", "program": "dft", "known_error": "In our tests of HSE06 on 19 crystals without moments, the electronic permittivity was typically 2% from the measured one, and at worst 35% too low."}, "notes": ["Those differ slightly, which adds to the error of any difference between the runs, and can by itself fail a check.", "The indices and the reflectance, at normal incidence, hold well below the gap and above the vibrations, and the polarisability is by Clausius and Mossotti's relation. A single permittivity is a mean over directions, and the single index and the reflectance follow from the mean electronic permittivity. The principal indices are listed lowest first, and the birefringence is their spread.", "Tensors have x along a and y in the plane of a and b, and a Born tensor is that of the atom at its site's listed position, with a row for each direction of the field. An element's sites are numbered in the structure's order.", "The structure's stability wasn't tested in HSE06.", "The remaining notes are on the crystal's structure and ground state.", "In a wide-gap oxide of Ti, V, Nb, Ta, Mo or W, the gap in r²SCAN is typically 0 to 15% below the measured edge of absorption, by our tests."], "caution": "Some of these results are doubtful; see the notes after them.", "structure": {"cell": {"a": 16.503, "b": 5.186, "c": 8.154, "beta": 116.66}, "sites": [["Sr", "4e", 0, 0.6839, 0.25], ["Ti", "4c", 0.25, 0.25, 0], ["P", "8f", 0.1422, 0.2375, 0.256], ["O", "8f", 0.0483, 0.2825, 0.1036], ["O", "8f", 0.1455, 0.0227, 0.8525], ["O", "8f", 0.1653, 0.4591, 0.3986], ["O", "8f", 0.2164, 0.2307, 0.1917]], "relaxed_in": "r²SCAN", "starting_structure": "a measured one from the Crystallography Open Database"}, "values": {"electronic_permittivity": 3.12, "refractive_index": 1.77, "principal_refractive_indices": [1.716, 1.774, 1.805], "birefringence": 0.09, "reflectance_below_the_gap": 0.077, "electronic_polarisability_Å3_per_formula_unit": 15.4, "electronic_permittivity_tensor": [[3.06, 0, -0.15], [0, 3.15, 0], [-0.15, 0, 3.14]], "born_charges_e": [{"site": "Sr", "mean": 2.59, "tensor": [[2.98, 0, 0.4], [0, 2.26, 0], [0.15, 0, 2.54]]}, {"site": "Ti", "mean": 5.43, "tensor": [[4.75, 0.01, -1.67], [-0.03, 5.58, 0.28], [0.1, -0.49, 5.97]]}, {"site": "P", "mean": 4.21, "tensor": [[3.97, -0.13, 0.11], [-0.01, 4.6, 0.18], [-1.15, -0.14, 4.04]]}, {"site": "O1", "mean": -1.75, "tensor": [[-1.84, 0.29, -0.54], [0.17, -1.41, 0], [-0.19, 0.1, -1.99]]}, {"site": "O2", "mean": -2.13, "tensor": [[-1.56, 0.01, -0.26], [-0.27, -2.98, -1.15], [-0.33, -1.06, -1.87]]}, {"site": "O3", "mean": -2.15, "tensor": [[-1.45, -0.17, -0.2], [-0.5, -3.0, -1.25], [-0.34, -1.2, -2.0]]}, {"site": "O4", "mean": -2.19, "tensor": [[-2.99, -0.04, 1.53], [0, -1.13, -0.01], [1.9, 0.09, -2.43]]}]}, "ground_state": {"method": "r²SCAN", "program": "dft", "energy_above_hull_meV_per_atom": 0, "magnetic_order": "none"}, "notes_on_the_results": {"notes": ["The field's k-mesh was a little too coarse. So HSE06's response is corrected by two thirds of the change that r²SCAN shows from that mesh to a converged one, since HSE06's electronic permittivity changed by about that share in our tests. Uncorrected, the mean electronic permittivity is 3.10."]}, "run_times": {"this_property": ["HSE06 single point (24 atoms, 9 k-points): 13 s on 16 vCPUs (AMD EPYC).", "HSE06 DFPT permittivity and Born charges with their ground state (24 atoms, 9 k-points): 6.7 min on 16 vCPUs (AMD EPYC).", "r²SCAN DFPT permittivity and Born charges with their ground state (24 atoms, 9 k-points): 55 s on 16 vCPUs (AMD EPYC).", "r²SCAN DFPT permittivity and Born charges with their ground state (24 atoms, 36 k-points, 36-point k-mesh for the density and further k-points of its own for the field's response): 65 s on 16 vCPUs (AMD EPYC).", "Together these used 2.4 vCPU-hours."]}}